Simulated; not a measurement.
{"formula": "Na2InNpSe4", "space_group": "P2/m", "property": "Bader charges", "method": {"name": "r²SCAN+rVV10, with Bader's analysis of the density", "program": "our DFT code", "known_error": "In our tests on over 100 crystals, our DFT code's and VASP's mean charges of an element differed by 0.01 e in the median, and by about 0.3 e at most, in perchlorates, where our DFT code's match a calculation with all the electrons."}, "notes": ["Sites are numbered by element in the order of the structure's list, and are given only where an element's atoms differ by 0.05 e or more.", "A Bader charge is not an oxidation state: in a salt it's usually smaller, and in an alloy it also counts how the atoms share the space.", "Our own script averages the atoms' charges, and gives any maximum of the density on a bond between two like atoms of a non-metal or metalloid to those atoms.", "Electrons between the atoms, as in an electride, count as an atom's unless the density has a maximum there.", "The values leave out spin–orbit coupling.", "The remaining notes are on the crystal's structure and ground state.", "A partly filled 5f shell has several states in r²SCAN, and a calculation can end in one that is up to 0.1 eV per atom above the lowest, with another gap and another ranking of the magnetic orders.", "The ground state's moments on neptunium are the spins alone, without the orbital moments that spin–orbit coupling brings. The real moments on neptunium, and their order, may be quite different, or they may vanish.", "r²SCAN puts the filled 5f levels of neptunium too high and the empty ones too low, which can close a gap, and then makes its magnetic order unreliable.", "r²SCAN+rVV10 can give a metal moments that are too large, or that the real one lacks, and can choose the wrong order."], "caution": "The crystal's structure or ground state is in some doubt; see the notes after the results.", "structure": {"cell": {"a": 7.198, "b": 4.09, "c": 7.279, "beta": 109.24}, "sites": [["Na", "1a", 0, 0, 0], ["Na", "1e", 0.5, 0.5, 0], ["In", "1f", 0, 0.5, 0.5], ["Np", "1g", 0.5, 0, 0.5], ["Se", "2m", 0.2293, 0, 0.7266], ["Se", "2n", 0.247, 0.5, 0.2623]], "relaxed_in": "r²SCAN+rVV10", "starting_structure": "a calculated one from the Alexandria database"}, "values": {"mean_charges_e": {"Na": 0.85, "In": 1.23, "Np": 1.8, "Se": -1.18}, "charges_of_unlike_sites_e": {"Se1": -1.13, "Se2": -1.23}, "mean_basin_volumes_Å3": {"Na": 9.6, "In": 17.6, "Np": 21.6, "Se": 36.0}}, "ground_state": {"method": "r²SCAN+rVV10", "program": "our DFT code", "energy_above_hull_meV_per_atom": 37, "magnetic_order": "ferromagnetic", "kind_of_order_is_decided_in_this_method": false}, "notes_on_the_results": {"notes": ["The remaining notes are on the crystal's structure and ground state.", "The magnetic order is undecided, since the lowest states are too close to rank with confidence."]}, "run_times": {"this_property": ["Our DFT code, r²SCAN+rVV10 single point with Bader charges (8 atoms, 432 k-points, spin-polarised): 82 s on 16 vCPUs (Intel Xeon)."]}}